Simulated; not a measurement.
{"formula": "La4GaAsSe2", "space_group": "P2/m", "property": "relaxed structure and formation energy", "method": {"name": "r²SCAN+rVV10", "program": "dft"}, "notes": ["A learned potential took the relaxation's first steps, and DFT finished it. No distortion of lower symmetry was looked for, except any that an order of spins or orbitals brings, so the crystal may be unstable against one.", "The hull is built from a list of measured and predicted phases of these elements, in the same method. Most of those were relaxed by a learned potential and then loosely by DFT, which in a few left the potential's cell as it was.", "The states at the Fermi level are averaged over about 0.1 eV.", "A label such as La1 counts that element's sites, in the structure's order.", "Our list of phases has no other structure of this formula, so none was compared."], "values": {"formation_energy_eV_per_atom": -1.747, "energy_above_hull_meV_per_atom": 59, "cohesive_energy_eV_per_atom": 5.3, "band_gap_eV": 0.0, "states_at_fermi_level_per_eV_per_atom": 0.29, "unenhanced_sommerfeld_coefficient_mJ_per_K2_per_mol_of_atoms": 0.68, "density_g_per_cm3": 6.07, "volume_Å3_per_atom": 29.35, "magnetic_order": "none", "dimensions_of_bonding": 3, "is_polar": false, "nearest_neighbours_Å": {"La–As": 3.04, "La–Ga": 3.06, "La–Se": 3.09}, "neighbours": {"La1": "2 As at 3.04 Å, 1 Ga at 3.06 Å and 3 Se (2 at 3.12 and 1 at 3.13 Å)", "La2": "1 As at 3.07 Å, 2 Ga at 3.07 Å and 3 Se (2 at 3.09 and 1 at 3.12 Å) [LaAsSe₃, with angles of 88, 89, 90 and 180°]", "Ga": "6 La (2 at 3.06 and 4 at 3.07 Å) [octahedron]", "As": "6 La (4 at 3.04 and 2 at 3.07 Å)", "Se1": "6 La at 3.12 Å", "Se2": "6 La (4 at 3.09 and 2 at 3.13 Å)"}, "lowest_mixture_of_other_formulas": [{"formula": "La2AsSe", "space_group": "R-3m", "share_of_atoms": 0.5, "formation_energy_eV_per_atom": -2.109, "structure_is_by_analogy": true}, {"formula": "La4GaSe3", "space_group": "Pm-3m", "share_of_atoms": 0.273, "formation_energy_eV_per_atom": -1.908, "structure_is_from": "Alexandria"}, {"formula": "La3Ga2", "space_group": "C2/c", "share_of_atoms": 0.114, "formation_energy_eV_per_atom": -0.59, "structure_is_by_analogy": true}, {"formula": "La2Ga2Se", "space_group": "R-3m", "share_of_atoms": 0.114, "formation_energy_eV_per_atom": -1.447, "structure_is_from": "Alexandria"}], "energy_above_that_mixture_meV_per_atom": 59}, "structure": {"cell": {"a": 7.596, "b": 4.293, "c": 7.608, "beta": 108.85}, "sites": [["La", "2m", 0.2413, 0, 0.7468], ["La", "2n", 0.2469, 0.5, 0.2509], ["Ga", "1a", 0, 0, 0], ["As", "1f", 0, 0.5, 0.5], ["Se", "1e", 0.5, 0.5, 0], ["Se", "1g", 0.5, 0, 0.5]], "relaxed_in": "r²SCAN+rVV10", "before_relaxation": {"source": "a calculated one from the Alexandria database", "space_group": "P2/m", "cell": {"a": 7.609, "b": 4.309, "c": 7.627, "beta": 108.93}, "sites": [["La", "2m", 0.2429, 0, 0.7457], ["La", "2n", 0.2487, 0.5, 0.2524], ["Ga", "1a", 0, 0, 0], ["As", "1f", 0, 0.5, 0.5], ["Se", "1e", 0.5, 0.5, 0], ["Se", "1g", 0.5, 0, 0.5]]}}, "notes_on_the_results": {"notes": ["Through its 2 As and 3 Se, La1 shares edges with 8 La, and corners with 9 La (La–As/Se–La 89 to 180°). Through its 1 As and 3 Se, La2 shares edges with 5 La, and corners with 10 La (La–As/Se–La 88 to 180°). That count leaves out Ga.", "The formation energy is relative to double hcp La, α-Ga, grey As and trigonal Se.", "No lower state came from starting with parallel or opposed spins.", "It has no gap, as the valence and conduction bands overlap, by at least 0.55 eV."], "on_the_method": {"known_error": "On compounds with a large volume per atom in our tests, it missed measured formation enthalpies by 0.06 eV per atom and volumes by 1.7% on average. Its competing phases and elements may have used any of our builds. Put on one zero, their energies agreed within 0.13 meV per atom in nine of ten, but about one magnetic run in fifty ended in another state."}}, "run_times": {"relaxation_and_ground_state": ["The learned potential PET-MAD, first guess at the structure, which DFT may not use (8 atoms): 13 s on 4 vCPUs (AMD EPYC).", "r²SCAN+rVV10 single point, 2 runs (8 atoms): 13 s (36 k-points, spin-polarised) and 16 s (128 k-points, light settings) on 4 vCPUs (AMD EPYC).", "r²SCAN+rVV10 single point, 8 runs: from 10 s (8 atoms, 128 k-points, spin-polarised, light settings) to 14 s (16 atoms, 64 k-points, spin-polarised, light settings) on 16 vCPUs (AMD EPYC), summing to 95 s.", "r²SCAN+rVV10 relaxation (8 atoms, 150 k-points, 5 steps): 13 s on 16 vCPUs (AMD EPYC).", "r²SCAN+rVV10 single point with band energies, 3 runs (8 atoms, 200 k-points): from 11 s (bands at 50 k-points) to 15 s (bands at 274 k-points) on 16 vCPUs (AMD EPYC), summing to 38 s.", "Together these used 42 vCPU-minutes."]}}